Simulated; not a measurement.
{"formula": "La5In2", "space_group": "Ibam", "property": "magnetic ground state among collinear orders", "method": {"name": "r²SCAN", "program": "dft", "known_error": "On metals with no moment on V to Ni or in an f shell in our tests, it told rightly whether a magnet has a net moment or is an antiferromagnet in 4 of 7, gave moments to 7 of 18 that have no magnetic order, and made weak magnets' moments several times too large. Its competing phases and elements may have used any of our builds. Put on one zero, their energies agreed within 0.13 meV per atom in nine of ten, but about one magnetic run in fifty ended in another state."}, "notes": ["The moments are spins alone, and a site's is that within a sphere whose radius is about 0.4 of its atom's shortest bond.", "A label such as La1 counts that element's sites, in the structure's order."], "caution": "Some of these results are doubtful; see the notes after them.", "values": {"magnetic_order": "antiferromagnetic", "kind_of_order_is_decided_in_this_method": false, "net_moment_μB_per_formula_unit": 0.0, "site_moments_μB": {"La1": [0.25, -0.25], "La3": [0.05, -0.05, 0.0]}, "list_of_orders": [{"order": "the ground state's order (spins opposed in all of the La1–La1 pairs at 8.68 Å)", "energy_meV_per_magnetic_atom": -0.8}, {"order": "parallel spins (0.1 μB on La)", "energy_meV_per_magnetic_atom": 0}, {"order": "no moments", "energy_meV_per_magnetic_atom": 3.0}]}, "structure": {"cell": {"a": 8.675, "b": 15.528, "c": 7.009}, "sites": [["La", "4a", 0, 0, 0.25], ["La", "8g", 0, 0.2394, 0.25], ["La", "8j", 0.1612, 0.417, 0], ["In", "8j", 0.2321, 0.626, 0]], "relaxed_in": "r²SCAN", "starting_structure": "a calculated one from the Alexandria database"}, "ground_state": {"method": "r²SCAN", "program": "dft", "energy_above_hull_meV_per_atom": 36}, "notes_on_the_results": {"notes": ["By their coarse meshes of k-points, the list's energies can be several meV off.", "The magnetic order is undecided, since the lowest states are too close to rank with confidence. One of them has a net moment of 0.4 μB per formula unit, and the values are for another. Spins are parallel out to 7.01 Å, and opposed in all of the La1–La1 pairs at 8.68 Å and in half at 8.89 Å. The spins form alternating (110) layers, 7.6 Å apart. DFT often gives a metal weak moments that the real one lacks, so this one's may not be real.", "This is the lowest state found from 11 collinear starts. The list's distances and energies, per magnetic atom, are from rougher runs with fewer k-points, on the structure relaxed from parallel spins. With the full k-points, and relaxed only where that promised a gain, this state lies 3.2 meV per magnetic atom below parallel spins. Relaxing this order promised next to no gain, so its structure is the one to which the parallel start relaxed. The atoms that count as magnetic here are 1/5 of the La."]}}